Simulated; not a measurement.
{"formula": "La4IrPtI2", "space_group": "P2/m", "property": "relaxed structure and formation energy", "method": {"name": "r²SCAN+rVV10", "program": "our DFT code"}, "notes": ["A learned potential took the relaxation's first steps, and DFT finished it. No distortion of lower symmetry was looked for, except any that an order of spins or orbitals brings, so the crystal may be unstable against one.", "The values with spin–orbit coupling rest on a further run, with no atom moved. All the others leave it out. In our tests on six compounds, our DFT code and VASP differed by 0.01 eV per atom on average in the coupling's effect on the formation energy.", "The hull is built from a list of measured and predicted phases of these elements, in the same method. Most of those were relaxed by a learned potential and then loosely by DFT, which in a few left the potential's cell as it was.", "In our tests the cohesive energies of 22 transition metals missed by 0.4 eV per atom on average, and a compound carries its elements' errors in proportion.", "The states at the Fermi level are averaged over about 0.1 eV.", "A label such as La1 counts that element's sites, in the structure's order.", "Our list of phases has no other structure of this formula, so none was compared."], "structure": {"cell": {"a": 7.352, "b": 4.282, "c": 8.509, "beta": 106.61}, "sites": [["La", "2m", 0.2617, 0, 0.8123], ["La", "2n", 0.2255, 0.5, 0.1878], ["Ir", "1a", 0, 0, 0], ["Pt", "1e", 0.5, 0.5, 0], ["I", "1f", 0, 0.5, 0.5], ["I", "1g", 0.5, 0, 0.5]], "relaxed_in": "r²SCAN+rVV10", "before_relaxation": {"source": "a calculated one from the Alexandria database", "space_group": "P2/m", "cell": {"a": 7.449, "b": 4.292, "c": 8.607, "beta": 106.81}, "sites": [["La", "2m", 0.2644, 0, 0.8139], ["La", "2n", 0.2222, 0.5, 0.186], ["Ir", "1a", 0, 0, 0], ["Pt", "1e", 0.5, 0.5, 0], ["I", "1f", 0, 0.5, 0.5], ["I", "1g", 0.5, 0, 0.5]]}}, "values": {"formation_energy_eV_per_atom": -1.297, "energy_above_hull_meV_per_atom": 0, "cohesive_energy_eV_per_atom": 5.49, "band_gap_eV": 0.0, "states_at_fermi_level_per_eV_per_atom": 0.6, "unenhanced_sommerfeld_coefficient_mJ_per_K2_per_mol_of_atoms": 1.42, "density_g_per_cm3": 7.74, "volume_Å3_per_atom": 32.09, "magnetic_order": "none", "formation_energy_with_spin_orbit_eV_per_atom": -1.276, "band_gap_with_spin_orbit_eV": 0.0, "states_at_fermi_level_with_spin_orbit_per_eV_per_atom": 0.65, "dimensions_of_bonding": 3, "is_polar": false, "nearest_neighbours_Å": {"La–Ir": 2.83, "La–Pt": 2.91, "La–I": 3.51}, "neighbours": {"La1": "1 Ir at 2.83 Å, 2 Pt at 2.93 Å, 3 I (2 at 3.52 and 1 at 3.58 Å) and 3 La (2 at 3.92 and 1 at 4.01 Å)", "La2": "2 Ir at 2.89 Å, 1 Pt at 2.91 Å, 3 I (1 at 3.51 and 2 at 3.56 Å) and 3 La (1 at 3.89 and 2 at 3.92 Å)", "Ir": "6 La (2 at 2.83 and 4 at 2.89 Å) [octahedron, angles 85 to 95°]", "Pt": "6 La (2 at 2.91 and 4 at 2.93 Å) [octahedron, angles 84 to 96°]", "I1": "6 La (2 at 3.51 and 4 at 3.52 Å)", "I2": "6 La (4 at 3.56 and 2 at 3.58 Å)"}, "lowest_mixture_of_other_formulas": [{"formula": "La6IrPt2I3", "space_group": "C2/m", "share_of_atoms": 0.5, "formation_energy_eV_per_atom": -1.315, "structure_is_from": "Alexandria"}, {"formula": "La6Ir2PtI3", "space_group": "C2/m", "share_of_atoms": 0.5, "formation_energy_eV_per_atom": -1.277, "structure_is_from": "Alexandria"}], "energy_above_that_mixture_meV_per_atom": 0}, "notes_on_the_results": {"notes": ["Through its 3 I, each La shares edges with 3 La, and corners with 9 La (La–I–La 73 to 180°). That count leaves out Ir and Pt.", "The formation energy is relative to double hcp La, fcc Ir, fcc Pt and solid I₂.", "The relaxed crystal is itself among the listed phases, one from Alexandria.", "No lower state came from starting with parallel or opposed spins."], "on_the_method": {"known_error": "On compounds with a large volume per atom in our tests, it missed measured formation enthalpies by 0.06 eV per atom and volumes by 1.7% on average. Its competing phases and elements may have used any of our builds. Put on one zero, their energies agreed within 0.13 meV per atom in nine of ten, but about one magnetic run in fifty ended in another state."}}, "run_times": {"relaxation_and_ground_state": ["The learned potential PET-MAD, first guess at the structure, which DFT may not use (8 atoms): 12 s on 4 vCPUs (Intel Xeon).", "Our DFT code, r²SCAN+rVV10 single point, 3 runs (8 atoms): from 11 s (140 k-points, light settings) to 24 s (36 k-points, spin-polarised) on 4 vCPUs (Intel Xeon), summing to 48 s.", "Our DFT code, r²SCAN+rVV10 single point, 9 runs: from 6 s (8 atoms, 140 k-points, spin-polarised, light settings) to 96 s (16 atoms, 64 k-points, spin-polarised, light settings) on 16 vCPUs, summing to 4.4 min.", "Our DFT code, r²SCAN+rVV10 relaxation (8 atoms, 144 k-points, 6 steps): 19 s on 16 vCPUs (Intel Xeon).", "Our DFT code, r²SCAN+rVV10 single point with band energies (8 atoms, 168 k-points, bands at 255 k-points): 10 s on 16 vCPUs (AMD EPYC).", "Our DFT code, r²SCAN+rVV10 single point with density of states (8 atoms, 72 k-points, 576-point k-mesh for the density of states): 15 s on 16 vCPUs (Intel Xeon).", "Our DFT code, r²SCAN+rVV10+SOC single point with density of states (8 atoms, 72 k-points, 576-point k-mesh for the density of states): 73 s on 16 vCPUs (Intel Xeon).", "Together these used 1.8 vCPU-hours."]}}